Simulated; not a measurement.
{"molecule": "AsH2(OEt)", "what": "The cross section and rate for the ionisation of ethoxyarsine by electrons, with its polarisability, in the gas", "formula": "C2H7AsO", "ligands": {"OEt": "ethoxo"}, "about": "Each species is calculated as one molecule in vacuum, in its lowest form found. Molecules are chosen to fill series, and some have never been made.", "series": ["The ions of MH2(OEt), in the gas", "The ions of AsH2X, in the gas", "The ions of AsH₃₋ₙ(OEt)ₙ, in the gas"], "method": {"structure": "The lowest form found of the neutral, a singlet, from starts that the learned potential OrbMol-v2 proposed. It was relaxed in ωB97X-D3(BJ), in PySCF.", "cross_section": "The binary-encounter-Bethe (BEB) model of Kim and Rudd (Phys. Rev. A 50, 3954), a formula with no fitted constant, on the binding and kinetic energies of Hartree–Fock orbitals from PySCF 2.15.1. Those are in def2-TZVP. The level with the largest share (96%) of the orbital that ωB97X-D3(BJ)'s ion lacks is moved to ωB97M-V's vertical ionisation energy, as is any that lies above that, and the others keep Hartree–Fock's energies, which are often too deep. The rates depend strongly on those levels, so they're rougher than the peak. It's the total over all the ions that a collision gives, but leaves out excitation followed by autoionisation. Orbitals of like energies are listed together. Atoms beyond Ne have that basis uncontracted, and SBKJC core potentials, after Huo and Kim (Chem. Phys. Lett. 319, 576). Ionisation from those cores is left out.", "on_G₀W₀'s_levels": "The same sum, on ωB97X-D3(BJ)'s orbitals in that basis, with their binding energies from PySCF's G₀W₀ (density-fitted, by analytic continuation), and with no level moved. Each estimates a band of the photoelectron spectrum, without spin–orbit coupling, though beyond about 20 eV a real band often breaks up into satellites. Levels that DFT puts deeper than 40 eV only keep DFT's energies, and are marked so. A level's make-up is Löwdin's, in the free atoms' orbitals.", "dipole_and_polarisability": "ωB97M-V without its VV10 term, in PySCF, with all electrons in x2c-TZVPPall and diffuse functions. The polarisability is the electronic part alone, from the dipole in small static fields."}, "checks_against_measurements": ["On 13 measured peak cross sections of main-group molecules (etchants, CO2 and halides of Si, Ga, Ge and Sn), BEB on Hartree–Fock's levels is off by a mean of 1.54 Å² (20.6%), and it misses the limits that were set beforehand (20% in values, 50% in their differences, and 85% of those with the right sign). Its mean signed error is -9.8%, and its largest is 3.71 Å². Its differences between related molecules are 38% off, and 10 of the 11 that are clearly not zero have the right sign. On those 13, BEB on G₀W₀'s levels is off by 22.7%, and misses the limits too. On 7 more (alcohols, oxides of nitrogen and C2H2), which are too few to judge, the two are off by 12.5% and 20.6%, or 16.1% and 19.5% with a rough value for SiMe4.", "The rates, and the cross sections away from the peak, aren't checked.", "On 240 measured photoelectron bands up to 20 eV, of 50 small closed-shell molecules with no metal (matched in order), G₀W₀ is off by a mean of 0.24 eV (1.6%) and at most 1.0 eV, which passes the limit of 3% that was set beforehand. On 58 measured first bands of closed shells, many with heavy atoms, G₀W₀ is off by a mean of 0.15 eV (1.3%) and at most 0.5 eV, which passes the limit of 3% that was set beforehand. Radicals' aren't checked.", "On 16 measured polarisabilities (of hydrides, halides, three metallocenes and OsO4), ωB97M-V is off by a mean of 0.31 Å³ (3.6%), which passes the limit of 6% that was set beforehand, as do its trends. It had no case like this one, so this counts as unchecked."], "vertical_ionisation_energy_eV": {"ωB97M-V": 10.14, "PBE0-D3(BJ)": 9.94, "r²SCAN-D4": 9.77, "B2GP-PLYP-D3(BJ)": 10.08, "CCSD(T)": 10.16}, "Hartree–Fock_orbitals_[binding_eV,kinetic_eV,electrons]": [[10.3, 18.2, 2, "moved to the ionisation energy"], [11.8, 45.8, 2], [12.7, 47.5, 2], [13.2, 22.2, 2], [14.4, 30.7, 2], [14.8, 30.4, 2], [15.7, 41.6, 2], [17.1, 35.5, 2], [17.8, 30.3, 2], [22.1, 26.5, 2], [23.1, 31.8, 2], [27.5, 38.1, 2], [36.5, 67.2, 2], [306.0, 436.0, 4], [559.3, 794.5, 2]], "BEB_cross_section_Å²": {"12 eV": 0.338, "15 eV": 1.36, "20 eV": 3.77, "30 eV": 7.38, "50 eV": 10.4, "70 eV": 11.0, "100 eV": 10.7, "200 eV": 8.5, "500 eV": 4.98, "1000 eV": 3.01}, "its_peak": {"eV": 74, "Å²": 11.0}, "BEB_rate_coefficient_for_Maxwellian_electrons_m³_per_s": {"kT = 2 eV": {"value": 2.2e-16, "with_the_methods'_highest_and_lowest_ionisation_energies": [2.2e-16, 2.6e-16]}, "kT = 3 eV": {"value": 1.9e-15, "with_the_methods'_highest_and_lowest_ionisation_energies": [1.9e-15, 2.1e-15]}, "kT = 5 eV": {"value": 1.3e-14, "with_the_methods'_highest_and_lowest_ionisation_energies": [1.3e-14, 1.4e-14]}, "kT = 10 eV": {"value": 7.3e-14, "with_the_methods'_highest_and_lowest_ionisation_energies": [7.3e-14, 7.5e-14]}}, "on_G₀W₀'s_levels": {"G₀W₀_levels_[binding_eV,kinetic_eV,electrons,make-up]": [[10.3, 19.6, 2, "62% As 4p"], [10.6, 51.5, 2, "65% O 2p, 26% H 1s"], [11.6, 51.2, 2, "54% O 2p, 22% C 2p"], [12.7, 23.7, 2, "49% H 1s, 28% C 2p"], [13.8, 31.4, 2, "48% C 2p, 38% H 1s"], [13.9, 26.5, 2, "35% H 1s, 28% C 2p"], [14.4, 40.1, 2, "53% C 2p, 28% O 2p"], [16.0, 36.4, 2, "31% O 2p, 30% C 2p"], [16.4, 28.3, 2, "54% C 2p, 24% H 1s"], [20.1, 34.7, 2, "32% H 1s, 21% C 2s"], [20.7, 25.7, 2, "40% As 4s, 25% H 1s"], [24.2, 38.5, 2, "49% C 2s, 24% H 1s"], [30.9, 66.6, 2, "63% O 2s"], [280.0, 435.5, 4, "99% C 1s", "DFT's"], [522.9, 793.8, 2, "100% O 1s", "DFT's"]], "BEB_cross_section_Å²": {"12 eV": 0.439, "15 eV": 1.75, "20 eV": 4.49, "30 eV": 8.5, "50 eV": 11.6, "70 eV": 12.3, "100 eV": 11.9, "200 eV": 9.32, "500 eV": 5.43, "1000 eV": 3.28}, "its_peak": {"eV": 72, "Å²": 12.3}, "BEB_rate_coefficient_for_Maxwellian_electrons_m³_per_s": {"kT = 2 eV": 2.7e-16, "kT = 3 eV": 2.4e-15, "kT = 5 eV": 1.6e-14, "kT = 10 eV": 8.5e-14}, "agreement": "Its first level, at 10.26 eV, is 1% above ωB97M-V's vertical ionisation energy without its spin–orbit shift. Its peak is 11% above that on Hartree–Fock's levels, and its rate at kT = 3 eV is 22% above theirs."}, "in_ωB97M-V": {"dipole_moment_D": 1.27, "mean_polarisability_Å³": 9.41}, "atoms_in_ωB97X-D3(BJ)_Å": "As 0.000 0.000 0.000; H 1.017 -0.867 -0.747; H -0.621 0.449 -1.326; C -2.525 -3.193 -0.089; C -1.531 -2.192 -0.643; O -1.170 -1.285 0.390; H -2.084 -3.748 0.742; H -2.820 -3.903 -0.867; H -3.419 -2.681 0.273; H -1.966 -1.638 -1.486; H -0.632 -2.704 -1.015", "run_times": ["ωB97X-D3(BJ) relaxations of a neutral species, with its vibrations, and its single points in four functionals and with spin–orbit coupling, and its ions at that structure, its Hartree–Fock orbitals and its dipole in small fields, in PySCF (11 atoms): 722 s on 4 vCPUs (AMD EPYC).", "ωB97X-D3(BJ) single points of a neutral and its cation, with the neutral's Hartree–Fock orbitals and G0W0 levels, in PySCF (11 atoms): 34 s on 4 vCPUs (Intel Xeon)."]}